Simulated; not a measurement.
{"formula": "TiIrPdAl", "space_group": "F-43m", "property": "Bader charges", "method": {"name": "r²SCAN, with Bader's analysis of the density", "program": "our DFT code", "known_error": "In our tests on over 100 crystals, our DFT code's and VASP's mean charges of an element differed by 0.01 e in the median, and by about 0.3 e at most, in perchlorates, where our DFT code's match a calculation with all the electrons."}, "notes": ["A Bader charge is not an oxidation state: in a salt it's usually smaller, and in an alloy it also counts how the atoms share the space.", "Our own script averages the atoms' charges, and gives any maximum of the density on a bond between two like atoms of a non-metal or metalloid to those atoms.", "Electrons between the atoms, as in an electride, count as an atom's unless the density has a maximum there.", "The values leave out spin–orbit coupling."], "values": {"mean_charges_e": {"Ti": 1.57, "Ir": -2.36, "Pd": -1.12, "Al": 1.91}, "mean_basin_volumes_Å3": {"Ti": 9.0, "Ir": 24.8, "Pd": 18.6, "Al": 6.1}}, "structure": {"cell": {"a": 6.158}, "sites": [["Ti", "4a", 0, 0, 0], ["Ir", "4c", 0.25, 0.25, 0.25], ["Pd", "4d", 0.75, 0.75, 0.75], ["Al", "4b", 0.5, 0.5, 0.5]], "relaxed_in": "r²SCAN", "starting_structure": "a calculated one from the Alexandria database"}, "ground_state": {"method": "r²SCAN", "program": "our DFT code", "energy_above_hull_meV_per_atom": 37, "magnetic_order": "none"}, "run_times": {"this_property": ["Our DFT code, r²SCAN single point with Bader charges (4 atoms, 15×15×15 k-mesh): 20 s on 4 vCPUs (Intel Xeon)."]}}